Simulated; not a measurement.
{"formula": "CaAu4InGa2", "space_group": "R-3m", "property": "electric field gradients and quadrupole couplings", "method": {"name": "r²SCAN", "program": "dft", "known_error": "These runs use's own PAW data, which differ from the ground state's."}, "notes": ["The gradients are for atoms at rest. Vzz is the tensor's principal value of largest size. A coupling is the size of eQVzz/h, for the isotope's tabulated quadrupole moment Q (Stone, IAEA, INDC(NDS)-0833, 2021). A site's number counts its element's sites in the structure's order.", "Spin–orbit coupling is left out, which can move the gradients at and beside Au and In. In our tests it moved some heavy elements' by next to nothing, and Bi's in Bi₂Se₃ by over half."], "caution": "Some of these results are doubtful; see the notes after them.", "structure": {"cell": {"a": 4.357, "c": 29.954}, "sites": [["Ca", "3a", 0, 0, 0], ["Au", "6c", 0, 0, 0.1192], ["Au", "6c", 0, 0, 0.3961], ["In", "3b", 0, 0, 0.5], ["Ga", "6c", 0, 0, 0.2554]], "relaxed_in": "r²SCAN", "starting_structure": "a calculated one from the Alexandria database"}, "values": {"sites": {"Ca": {"Vzz_1e21_V_per_m2": 0.31, "asymmetry": 0.0, "isotope": "43Ca", "quadrupole_coupling_size_MHz": 0.304, "highest_NQR_line_MHz": 0.065}, "Au1": {"Vzz_1e21_V_per_m2": 4.92, "asymmetry": 0.0, "Vzz_axis": "along c", "isotope": "197Au", "quadrupole_coupling_size_MHz": 65.1, "highest_NQR_line_MHz": 32.6}, "Au2": {"Vzz_1e21_V_per_m2": 6.48, "asymmetry": 0.0, "Vzz_axis": "along c", "isotope": "197Au", "quadrupole_coupling_size_MHz": 85.7, "highest_NQR_line_MHz": 42.9}, "In": {"Vzz_1e21_V_per_m2": 2.12, "asymmetry": 0.0, "isotope": "115In", "quadrupole_coupling_size_MHz": 39.6, "highest_NQR_line_MHz": 6.61}, "Ga": {"Vzz_1e21_V_per_m2": 10.1, "asymmetry": 0.0, "isotope": "69Ga", "quadrupole_coupling_size_MHz": 41.6, "highest_NQR_line_MHz": 20.8}}}, "ground_state": {"method": "r²SCAN", "program": "dft", "energy_above_hull_meV_per_atom": 94, "magnetic_order": "none"}, "notes_on_the_results": {"notes": ["At Au2, a coarser mesh of k-points changes the gradient by 6%.", "By Löwdin's projections in the DFT code, Au1's d orbitals hold 9.66 electrons, and dxy + dx²−y² − (dxz + dyz)/2 − dz² is −0.04, with z along the axis of Vzz; Au2's d orbitals hold 9.62 electrons, and dxy + dx²−y² − (dxz + dyz)/2 − dz² is −0.07, with z along the axis of Vzz. These counts move charge from anions to cations, so they compare only between sites with like neighbours, and to about 0.03 electron. A positive imbalance makes Vzz more positive, but uneven p orbitals, which aren't counted, often outweigh it.", "The gradient at Au1 and Au2 is less sure than the known error says. Those of linear gold(I) were 11 to 38% too small, and those of square-planar gold(III) up to 1.9 mm/s off, most of all where the measured one is near zero.", "At Ca, In and Ga, a coarser mesh of k-points may change the gradient by up to a quarter, or by 0.04 × 10²¹ V/m² where it is small."]}, "run_times": {"this_property": ["r²SCAN single point with electric field gradients (8 atoms, 2,700 k-points): 1.9 min on 4 vCPUs (Intel Xeon).", "r²SCAN single point with electric field gradients on a coarser k-mesh as a check (8 atoms, 1,350 k-points): 65 s on 4 vCPUs (Intel Xeon).", "r²SCAN single point (8 atoms, 675 k-points): 30 s on 4 vCPUs (Intel Xeon).", "Together these used 14 vCPU-minutes."]}}